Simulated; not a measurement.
{"formula": "ScNbSi", "space_group": "I4/mmm", "property": "optical response and colour of a metal", "method": {"name": "r²SCAN", "program": "dft", "known_error": "In our tests on 21 metals, its reflectance near 633 nm missed the measured one by 4 percentage points in the median, but by 19 to 28 in copper, TiN and AuAl₂, and in an earlier test by 38 in VN."}, "notes": ["The spectrum is that of independent particles, without local fields or spin–orbit coupling. The free electrons' damping isn't calculated, but taken as 0.1 eV. The transitions between bands are smeared by 0.1 eV, and their lifetimes, which would smooth peaks and dips, are left out.", "A reflectance is a flat surface's at normal incidence, and the colour is that of its mirror reflection in daylight. They and ε are means over polarisations. The film is free-standing and has that mean ε, and the sunlight is AM1.5G. The sphere is far smaller than the wavelength, and a value for a range is a mean over photon energy.", "These are the figures of the magnetic order that is given, and can change much with that order. The plasma energy and colour can be far off if the moments are false.", "The lowest plasmon is taken as the first energy at which ε₁ rises through zero with an ε₂ under 2, or under 5 if that zero is sharp. The strongest peak of energy loss can lie far higher. Over 8 eV ε₁ often grazes zero, so the plasmon can be many eV wide, and another zero could have counted. Its energy hasn't been tested against measurement."], "caution": "The crystal's structure or ground state is in some doubt; see the notes after the results.", "values": {"unscreened_plasma_energy_of_free_electrons_eV": 3.42, "least_unscreened_plasma_energy_over_polarisations_eV": 2.41, "polarisation_of_plasmon_and_onset": "across c", "lowest_plasmon_eV": 16.98, "interband_onset_eV": null, "reflectance_percent": {"450 nm": 53, "550 nm": 53, "633 nm": 52, "650 nm": 53}, "permittivity_at_633_nm": {"ε1": 2.0, "ε2": 20}, "interband_ε2": {"0.5 eV": 90, "0.75 eV": 45, "1 eV": 26, "1.25 eV": 21, "1.5 eV": 20, "2 eV": 20, "3 eV": 13, "5 eV": 7.0}, "colour_CIELAB": {"L*": 78, "a*": 0, "b*": 0, "C*": 0}, "sunlight_absorbed_by_an_opaque_piece_percent": 43, "daylight_through_a_10_nm_film_percent": 23, "width_of_hyperbolic_range_eV": 0.0, "absorption_of_a_small_sphere_in_water_um2_per_um3": {"400 to 700 nm": 15, "700 to 1350 nm": 6.0}, "mean_interband_ε2_from_800_to_2500_nm": 36}, "structure": {"cell": {"a": 3.866, "c": 14.826}, "sites": [["Sc", "4e", 0, 0, 0.1763], ["Nb", "4c", 0, 0.5, 0], ["Si", "4e", 0, 0, 0.368]], "relaxed_in": "r²SCAN", "starting_structure": "a calculated one from the Alexandria database"}, "ground_state": {"method": "r²SCAN", "program": "dft", "energy_above_hull_meV_per_atom": 27, "magnetic_order": "antiferromagnetic"}, "notes_on_the_results": {"notes": ["The free electrons' plasma energy is 3.42 eV (3.8 across c and 2.4 along c). The plasmon is given for light polarised across c, where the crystal conducts best. That polarisation's ε₁ first rises through zero at 1.78 eV, but with an ε₂ of 21 that is too damped to count as a plasmon. The lowest zero that is sharp, or has little loss, is the plasmon at 16.98 eV. By axis, the lowest plasmons are: none under 8 eV (a zero at 1.78 eV is too damped) across c and 5.04 eV (a zero at 0.18 eV is too damped) along c.", "Up to 8 eV, the mean ε₂ of the transitions between bands has local peaks of 15 at 3.9 eV and 8.6 at 7.1 eV. For light polarised across c, the ε₂ of the transitions between bands is already over 1 at 0.3 eV, the lowest energy that is looked at, so no onset is given. A clear window, in which it stays under 1 just above the plasmon, is looked for only where the plasmon lies under 5 eV.", "The absorption of a small sphere of it in water has no strong, clear peak between 0.5 and 5 eV, but rises to 71 μm² per μm³ by 5 eV. The sphere's plasmon needs ε₁ near −3.5 and a small ε₂.", "From 5.05 eV to 7.30 eV, ε₁ is negative for one polarisation and positive for another, and that is the widest of several such stretches. But to count as hyperbolic it has to be larger in size than ε₂ in both, and no such range is 0.05 eV wide. Within that stretch it comes nearest at 6.60 eV, where ε is −2.0 + 7.0i across c and 2.1 + 6.0i along c.", "The remaining notes are on the crystal's structure and ground state.", "Another structure of this formula, one from Alexandria in space group P4/nmm, lies 27 meV per atom below the crystal.", "DFT often gives a metal weak moments that the real one lacks, so this one's may not be real."]}, "run_times": {"this_property": ["r²SCAN single point with independent-particle optics (12 atoms, 392 k-points, 163 bands, k·p interpolation between the k-points, spin-polarised): 2.5 min on 16 vCPUs (Intel Xeon)."]}}